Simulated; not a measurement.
{"formula": "ThSi2", "space_group": "P6/mmm", "property": "relaxed structure and ground state", "method": {"name": "r²SCAN", "program": "VASP 6.6.1", "in_general": "The crystal is relaxed with density functional theory in VASP, a plane-wave PAW code, using r²SCAN, a meta-GGA functional, with spin. DFT starts from a learned potential's guess (PET-MAD or PET-OMat) where that lies near the starting structure, and from the starting structure too where the guess goes far. A few collinear magnetic orders are tried wherever a moment survives, and the relaxation keeps the starting symmetry unless such an order lowers it. All this is at 0 K, for perfectly ordered crystals, without zero-point energy, spin–orbit coupling, a Hubbard U or long-range dispersion forces. VASP gives the energies, forces and stresses, and our own optimiser moves the atoms and the cell, with the stress corrected for the finite cutoff.", "caveats": ["Real samples usually lack some of their Si. This is the ideal structure, with none missing."]}, "notes": ["Thorium has no stable isotope, so this crystal is radioactive."], "values": {"volume_Å3_per_atom": 20.41, "density_g_per_cm3": 7.82, "formation_energy_eV_per_atom": -0.623, "cohesive_energy_eV_per_atom": 5.71, "band_gap_eV": 0.0, "magnetic_order": "none"}, "structure": {"cell": {"a": 4.113, "c": 4.179}, "sites": [["Th", "1a", 0, 0, 0], ["Si", "2d", "1/3", "2/3", 0.5]], "relaxed_in": "r²SCAN", "starting_structure": "a measured one from the Crystallography Open Database", "before_relaxation": {"space_group": "P6/mmm", "cell": {"a": 4.136, "c": 4.126}, "sites": [["Th", "1a", 0, 0, 0], ["Si", "2d", "1/3", "2/3", 0.5]]}}, "measured": ["Measured at an unlisted temperature: a = 4.136 Å and c = 4.126 Å (Brown, Acta Crystallographica 14, 860, 1961; COD 2310354). The relaxed volume is 0.2% larger."], "notes_on_the_results": {"notes": ["Relaxed ThSi₂: space group P6/mmm, 3 atoms in the primitive cell, 20.41 Å³ per atom, 7.82 g/cm³", "Neighbours: Th has 12 Si at 3.16 Å. Si has 3 Si at 2.37 Å and 6 Th at 3.16 Å.", "Formation energy: −0.623 eV per atom, from fcc Th (space group Fm-3m) and Si (space group Fd-3m).", "Cohesive energy: 5.71 eV per atom, from free atoms. The elements' own are Th 5.92, Si 4.67. These all leave out spin–orbit coupling, which usually lowers a free atom's energy more than a bound one's, and so would probably lower the crystal's cohesive energy. Th's measured enthalpy of sublimation is 6.2 eV (the OECD NEA's Chemical Thermodynamics). The method's error in an element's own can carry over to a compound's.", "Magnetism: no moments. No lower state came from starting with parallel spins.", "Band gap (r²SCAN): none, so it is a metal. The density of states at the Fermi level, averaged over about 0.1 eV, is 0.42 per eV per atom."]}, "run_times": {"this_calculation": ["VASP, r²SCAN single point, 3 runs (3 atoms, light settings): from 20 s (8×8×8 k-mesh) to 45 s (8×8×8 k-mesh, spin-polarised) on 4 vCPUs, summing to 97 s.", "The learned potential PET-OMat, finite-difference Hessian to precondition DFT's relaxation, 2 runs (3 atoms): 6 to 7 s each on 4 vCPUs (Intel Xeon).", "VASP, r²SCAN relaxation, 2 runs (3 atoms, 3 steps): 60 s (392 k-points) and 3.3 min (13×13×13 k-mesh) on 4 vCPUs.", "VASP, r²SCAN single point with band energies (3 atoms, 10×10×10 k-mesh, bands at 171 k-points): 61 s on 4 vCPUs (AMD EPYC).", "Together these used 29 vCPU-minutes."]}}